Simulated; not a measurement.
{"formula": "FeV3(PO4)6", "space_group": "R3", "property": "surface energy and band edges", "of": {"face": "(1 1 -2 0)", "terminations": ["half a plane of O, with P2O (out of P2O2) at 1.49 Å, O at 1.78 Å, half a plane of O at 1.93 Å and O at 2.01 Å beneath it as cut", "half a plane of O, with O (out of P2O2) at 0.49 Å, 4 O at 0.75 Å, P at 1.09 Å, P at 1.58 Å, half a plane of O at 1.93 Å and P2O2 at 2.22 Å beneath it as cut"]}, "method": {"name": "r²SCAN+U (U = 2.5 eV on Fe and 1 eV on V) on a slab, with HSE06 for the band edges that are marked so", "program": "dft"}, "notes": ["The cut isn't flat, but goes round some atoms.", "The cut breaks 4.8 V–O (1.81 to 1.91 Å) and 2.9 Fe–O (1.98 to 2.00 Å) bonds per nm², for the two new faces together.", "The slab's two sides differ, so its energy and stress are their means, and any pair of numbers is in the order of the terminations.", "With a U, the d or f electrons at a face may have several states, and no other was sought.", "The slab is bare and stoichiometric. A learned potential (PET-OMat) chose its cut and starting positions, from which r²SCAN+U relaxed it, with its middle held.", "The remaining notes are on the crystal's structure and ground state.", "In our tests on oxides, the gap in r²SCAN with a U missed measured ones by 0.5 eV on average, and was about as often too wide as too narrow.", "r²SCAN+U can choose the wrong magnetic order, or give one to a crystal that really has none."], "caution": "Some of these results are doubtful; see the notes after them.", "values": {"mean_surface_energy_J_per_m2": null, "ionisation_energy_eV": null, "electron_affinity_eV": null}, "structure": {"cell": {"a": 8.319, "c": 21.495}, "sites": [["Fe", "3a", 0, 0, 0.0007], ["V", "3a", 0, 0, 0.2222], ["V", "3a", 0, 0, 0.4995], ["V", "3a", 0, 0, 0.7186], ["P", "9b", 0.0499, 0.3868, 0.7762], ["P", "9b", 0.0594, 0.6726, 0.2771], ["O", "9b", -0.0186, 0.8115, 0.5503], ["O", "9b", 0.0638, 0.209, 0.7649], ["O", "9b", 0.07, 0.2199, 0.0554], ["O", "9b", 0.0043, 0.8246, 0.2707], ["O", "9b", 0.1419, 0.4927, 0.1194], ["O", "9b", 0.1828, 0.7419, 0.6169], ["O", "9b", 0.1561, 0.4745, 0.8365], ["O", "9b", 0.1937, 0.7334, 0.3327]], "relaxed_in": "r²SCAN+U (U = 2.5 eV on Fe and 1 eV on V)", "starting_structure": "a calculated one from the Materials Project", "slab": {"atoms": 170, "thickness_A": 20.8, "surface_cell": {"a": 8.63, "b": 11.98, "gamma": 87.1}}}, "ground_state": {"method": "r²SCAN+U", "program": "dft", "energy_above_hull_meV_per_atom": 38, "magnetic_order": "ferromagnetic", "kind_of_order_is_decided_in_this_method": false}, "notes_on_the_results": {"notes": ["The slab, or the cell that it's set against, may not have kept the crystal's state of spins and orbitals, since the slab has under a quarter of that cell's gap. So its figures are unreliable, and none is given as a value.", "The remaining notes are on the crystal's structure and ground state.", "The magnetic order is undecided, since the lowest states are too close to rank with confidence. The spins lie 8.3 Å or more apart and hardly couple, so they would be paramagnetic at all but the lowest temperatures.", "The gap depends on the order: in r²SCAN+U and on the same k-points, another state, with opposed spins and no net moment, has a gap that is 0.06 eV wider."], "on_the_method": {"known_error": "None applies, since it gives no value."}}, "run_times": {"this_property": ["The learned potential PET-OMat, first guess at the structure, which DFT may not use (34 atoms): 13 s on 4 vCPUs (AMD EPYC).", "The learned potential PET-OMat, screening and relaxations of candidate slabs, 7 runs: from 11 s (at most 96 atoms) to 15 min (at most 200 atoms, 11 faces) on 16 vCPUs, summing to 36 min.", "r²SCAN+U single point, 23 runs (spin-polarised): from 16 s (34 atoms, 36 k-points) to 46 min (102 atoms, 49 k-points, cell with vacuum) on 16 vCPUs, summing to 3.2 h.", "r²SCAN+U single point, 3 runs (170 atoms, 35 k-points, spin-polarised, cell with vacuum): 25 to 76 min each on 32 vCPUs (Intel Xeon), summing to 2.4 h.", "r²SCAN+U single point (34 atoms, 96 k-points, spin-polarised): 3.5 min on 4 vCPUs (AMD EPYC).", "r²SCAN+U relaxation in a fixed cell (68 atoms, 4 k-points, spin-polarised, cell with vacuum, 7 steps): 9 s on one H100 GPU.", "r²SCAN+U relaxation in a fixed cell, 6 runs (spin-polarised, cell with vacuum): from 5.7 min (102 atoms, 4 k-points, 9 steps) to 25 min (102 atoms, 20 k-points, 8 steps) on 16 vCPUs, summing to 63 min.", "r²SCAN+U relaxation in a fixed cell (170 atoms, 20 k-points, spin-polarised, cell with vacuum, 9 steps): 42 min on 32 vCPUs (Intel Xeon).", "r²SCAN+U single point with band energies, 2 runs (spin-polarised, cell with vacuum): 12 min (170 atoms, 12 k-points, bands at 17 k-points) and 37 min (102 atoms, 49 k-points, bands at 20 k-points) on 16 vCPUs.", "r²SCAN+U single point with band energies (34 atoms, 16 k-points, bands at 1 k-point, spin-polarised): 26 s on 4 vCPUs (Intel Xeon).", "r²SCAN+U single point with band energies (170 atoms, 35 k-points, bands at 17 k-points, spin-polarised, cell with vacuum): 37 min on 32 vCPUs (Intel Xeon).", "HSE06 single point with band energies (34 atoms, 16 k-points, bands at 4 k-points, spin-polarised): 2.5 min on 16 vCPUs (Intel Xeon).", "HSE06 single point, 3 runs (spin-polarised, cell with vacuum): from 5.4 min (68 atoms, 9 k-points) to 33 min (102 atoms, 6 k-points) on 16 vCPUs, summing to 46 min.", "Together these used 223 vCPU-hours and 9 s of an H100.", "These runs were for 4 cuts of its faces together."]}}